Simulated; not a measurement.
{"formula": "YIrGa", "space_group": "Pnma", "property": "Bader charges", "method": {"name": "r²SCAN, with Bader's analysis of the density", "program": "our DFT code", "known_error": "In our tests on over 100 crystals, our DFT code's and VASP's mean charges of an element differed by 0.01 e in the median, and by about 0.3 e at most, in perchlorates, where our DFT code's match a calculation with all the electrons."}, "notes": ["A Bader charge is not an oxidation state: in a salt it's usually smaller, and in an alloy it also counts how the atoms share the space.", "Our own script averages the atoms' charges, and gives any maximum of the density on a bond between two like atoms of a non-metal or metalloid to those atoms.", "Electrons between the atoms, as in an electride, count as an atom's unless the density has a maximum there.", "The values leave out spin–orbit coupling."], "values": {"mean_charges_e": {"Y": 1.71, "Ir": -1.84, "Ga": 0.13}, "mean_basin_volumes_Å3": {"Y": 14.6, "Ir": 26.7, "Ga": 15.5}}, "structure": {"cell": {"a": 6.841, "b": 4.309, "c": 7.711}, "sites": [["Y", "4c", 0.0215, 0.25, 0.1891], ["Ir", "4c", 0.2733, 0.25, 0.8914], ["Ga", "4c", 0.1578, 0.25, 0.5701]], "relaxed_in": "r²SCAN", "starting_structure": "a calculated one from the Materials Project"}, "ground_state": {"method": "r²SCAN", "program": "our DFT code", "energy_above_hull_meV_per_atom": 0, "magnetic_order": "none"}, "run_times": {"this_property": ["Our DFT code, r²SCAN single point with Bader charges (12 atoms, 400 k-points): 12 s on 16 vCPUs (AMD EPYC)."]}}